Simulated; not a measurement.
{"formula": "Sc2PdAu", "space_group": "Fm-3m", "property": "relaxed structure and formation energy", "method": {"name": "r²SCAN", "program": "our DFT code", "known_error": "On alloys and other crystals with few anions or none in our tests, it missed measured formation enthalpies by 0.05 eV per atom and volumes by 1.5% on average. Its competing phases and elements may have used any of our builds. Put on one zero, their energies agreed within 0.13 meV per atom in nine of ten, but about one magnetic run in fifty ended in another state."}, "notes": ["A learned potential took the relaxation's first steps, and DFT finished it. No distortion of lower symmetry was looked for, except any that an order of spins or orbitals brings, so the crystal may be unstable against one.", "The values with spin–orbit coupling rest on a further run, with no atom moved. All the others leave it out. In our tests on six compounds, our DFT code and VASP differed by 0.01 eV per atom on average in the coupling's effect on the formation energy.", "The hull is built from a list of measured and predicted phases of these elements, in the same method. Most of those were relaxed by a learned potential and then loosely by DFT, which in a few left the potential's cell as it was.", "In our tests the cohesive energies of 22 transition metals missed by 0.4 eV per atom on average, and a compound carries its elements' errors in proportion.", "The states at the Fermi level are averaged over about 0.1 eV.", "The formation energy is relative to hcp Sc (ferromagnetic in r²SCAN, unlike the real metal; the moments lower that metal by about 40 meV per Sc atom), fcc Pd (ferromagnetic in r²SCAN, unlike the real metal; the moments lower that metal by about 10 meV per Pd atom) and fcc Au.", "Our list of phases has no other structure of this formula, so none was compared.", "The relaxed crystal is itself among the listed phases, one from the Materials Project."], "structure": {"cell": {"a": 6.68}, "sites": [["Sc", "8c", 0.25, 0.25, 0.25], ["Pd", "4a", 0, 0, 0], ["Au", "4b", 0.5, 0.5, 0.5]], "relaxed_in": "r²SCAN", "before_relaxation": {"source": "a calculated one from the Alexandria database", "space_group": "Fmmm", "cell": {"a": 6.655, "b": 6.71, "c": 6.786}, "sites": [["Sc", "8f", 0.25, 0.25, 0.25], ["Pd", "4a", 0, 0, 0], ["Au", "4b", 0, 0, 0.5]]}}, "values": {"formation_energy_eV_per_atom": -0.875, "energy_above_hull_meV_per_atom": 9, "cohesive_energy_eV_per_atom": 4.77, "band_gap_eV": 0.0, "states_at_fermi_level_per_eV_per_atom": 0.68, "unenhanced_sommerfeld_coefficient_mJ_per_K2_per_mol_of_atoms": 1.6, "density_g_per_cm3": 8.76, "volume_Å3_per_atom": 18.63, "magnetic_order": "none", "formation_energy_with_spin_orbit_eV_per_atom": -0.896, "band_gap_with_spin_orbit_eV": 0.0, "states_at_fermi_level_with_spin_orbit_per_eV_per_atom": 0.6, "dimensions_of_bonding": 3, "is_polar": false, "nearest_neighbours_Å": {"Sc–Au": 2.89, "Sc–Pd": 2.89}, "neighbours": {"Sc": "4 Au at 2.89 Å, 4 Pd at 2.89 Å and 6 Sc at 3.34 Å", "Pd": "8 Sc at 2.89 Å and 6 Au at 3.34 Å", "Au": "8 Sc at 2.89 Å and 6 Pd at 3.34 Å"}, "lowest_mixture_of_other_formulas": [{"formula": "ScPd", "space_group": "Pm-3m", "share_of_atoms": 0.5, "formation_energy_eV_per_atom": -0.908, "structure_is_from": "the Materials Project"}, {"formula": "ScAu", "space_group": "Cmcm", "share_of_atoms": 0.5, "formation_energy_eV_per_atom": -0.86, "structure_is_by_analogy": true}], "energy_above_that_mixture_meV_per_atom": 9}, "notes_on_the_results": {"notes": ["The crystal's relaxation began in space group Fmmm with 4 atoms in the primitive cell, and ended within 0.03 Å of the higher symmetry of space group Fm-3m.", "The ScAu in the mixture lies 5 meV per atom below a measured form, which is in space group Pm-3m (COD 1510291).", "No lower state came from starting with parallel or opposed spins."]}, "run_times": {"relaxation_and_ground_state": ["The learned potential PET-MAD, first guess at the structure, which DFT may not use (4 atoms): 14 s on 4 vCPUs (AMD EPYC).", "Our DFT code, r²SCAN single point, 16 runs: from 4 s (4 atoms, 8×8×8 k-mesh, light settings) to 17 s (8 atoms, 256 k-points, spin-polarised, light settings) on 4 vCPUs (AMD EPYC), summing to 2.5 min.", "Our DFT code, r²SCAN relaxation, 2 runs (4 atoms): 11 s (14×14×14 k-mesh, 2 steps) and 14 s (8×8×8 k-mesh, 6 steps) on 4 vCPUs (AMD EPYC).", "Our DFT code, r²SCAN single point with band energies (4 atoms, 9×9×9 k-mesh, bands at 108 k-points): 8 s on 4 vCPUs (AMD EPYC).", "Our DFT code, r²SCAN single point with density of states (4 atoms, 12×12×12 k-mesh): 11 s on 4 vCPUs (AMD EPYC).", "Our DFT code, r²SCAN+SOC single point with density of states (4 atoms, 12×12×12 k-mesh): 9 s on 16 vCPUs (AMD EPYC).", "Together these used 16 vCPU-minutes."]}}